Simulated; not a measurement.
{"formula": "Zr5N2", "space_group": "C2/c", "property": "surface energy and work function", "of": {"face": "(1 0 0)", "termination": "Zr, with N at 0.77 Å beneath it as cut"}, "method": {"name": "r²SCAN on a slab", "program": "dft", "known_error": "In our r²SCAN tests, work functions were 0.2 eV too low on average and up to 0.7 (37 faces of 16 crystals), and five elements' mean surface energies within 21% of measurement; compounds' are untested."}, "notes": ["The surface stress is rough: in our test on one face of a metal, it went from 0.8 to 1.9 N/m with the mesh and the thickness.", "The cut breaks 40.6 Zr–Zr (3.12 to 3.24 Å) and 11.6 Zr–N (2.30 Å) bonds per nm², for the two new faces together.", "The slab is bare and stoichiometric. A learned potential (PET-OMat) chose its cut and starting positions, from which r²SCAN relaxed it. A reconstruction may have been missed, and no other thickness was tried."], "values": {"surface_energy_J_per_m2": 2.13, "work_function_eV": 2.99, "tensile_surface_stress_averaged_over_directions_N_per_m": 1.6, "outer_atoms_move_out_from_slab_middle_A": {"Zr": -0.27}}, "structure": {"cell": {"a": 14.502, "b": 5.528, "c": 6.243, "beta": 104.08}, "sites": [["Zr", "4e", 0, 0.0798, 0.25], ["Zr", "8f", 0.1029, 0.436, 0.9762], ["Zr", "8f", 0.2045, 0.0678, 0.6354], ["N", "8f", 0.1499, 0.2454, 0.3029]], "relaxed_in": "r²SCAN", "starting_structure": "a calculated one from the Alexandria database", "slab": {"atoms": 28, "thickness_A": 14.1, "surface_cell": {"a": 5.53, "b": 6.24, "gamma": 90.0}}}, "ground_state": {"method": "r²SCAN", "program": "dft", "energy_above_hull_meV_per_atom": 17, "magnetic_order": "none"}, "run_times": {"this_property": ["The learned potential PET-OMat, first guess at the structure, which DFT may not use (14 atoms): 13 s on 4 vCPUs (AMD EPYC).", "The learned potential PET-OMat, screening and relaxations of candidate slabs, 4 runs (at most 112 atoms): from 39 s (1 face) to 3.6 min (19 faces) on 16 vCPUs, summing to 6.1 min.", "r²SCAN relaxation in a fixed cell (28 atoms, 42 k-points, cell with vacuum, 6 steps): 2.0 min on 4 vCPUs (Intel Xeon 6975P-C).", "r²SCAN single point, 2 runs: 63 s (14 atoms, 900 k-points) and 69 s (28 atoms, 90 k-points, cell with vacuum) on 4 vCPUs.", "r²SCAN relaxation in a fixed cell, 3 runs (cell with vacuum): from 50 s (28 atoms, 35 k-points, 7 steps) to 2.1 min (56 atoms, 20 k-points, 6 steps) on 16 vCPUs (AMD EPYC), summing to 4.2 min.", "r²SCAN single point, 2 runs: 1.7 min (14 atoms, 770 k-points) and 1.8 min (28 atoms, 70 k-points, cell with vacuum) on 4 vCPUs.", "r²SCAN single point, 4 runs: from 47 s (14 atoms, 910 k-points) to 1.8 min (56 atoms, 35 k-points, cell with vacuum) on 16 vCPUs (AMD EPYC), summing to 5.3 min.", "Together these used 4.7 vCPU-hours.", "These runs were for 4 cuts of its faces together."]}}